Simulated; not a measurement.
{"formula": "ZrI2Br", "space_group": "Cmcm", "property": "relaxed structure and formation energy", "method": {"name": "r²SCAN+rVV10", "program": "our DFT code", "known_error": "On crystals of molecules or chains in our tests, it missed measured formation enthalpies by 0.07 eV per atom and volumes by 3% on average. Its competing phases and elements may have used any of our builds. Put on one zero, their energies agreed within 0.13 meV per atom in nine of ten, but about one magnetic run in fifty ended in another state."}, "notes": ["A learned potential took the relaxation's first steps, and DFT finished it. No distortion of lower symmetry was looked for, except any that an order of spins or orbitals brings, so the crystal may be unstable against one.", "The values with spin–orbit coupling rest on a further run, with no atom moved and the spins started along c. All the others leave it out. In our tests on six compounds, our DFT code and VASP differed by 0.01 eV per atom on average in the coupling's effect on the formation energy.", "The hull is built from a list of measured and predicted phases of these elements, in the same method. Most of those were relaxed by a learned potential and then loosely by DFT, which in a few left the potential's cell as it was.", "In our tests the cohesive energies of 22 transition metals missed by 0.4 eV per atom on average, and a compound carries its elements' errors in proportion.", "Without a U, r²SCAN+rVV10 can turn an insulating oxide or halide with moments into a metal.", "r²SCAN+rVV10 can give a metal moments that are too large, or that the real one lacks, and can choose the wrong order."], "caution": "Some of these results are doubtful; see the notes after them.", "values": {"formation_energy_eV_per_atom": -1.265, "energy_above_hull_meV_per_atom": 6, "cohesive_energy_eV_per_atom": 3.86, "band_gap_eV": 0.0, "states_at_fermi_level_per_eV_per_atom": 0.14, "unenhanced_sommerfeld_coefficient_mJ_per_K2_per_mol_of_atoms": 0.32, "density_g_per_cm3": 4.91, "volume_Å3_per_atom": 35.9, "magnetic_order": "antiferromagnetic", "kind_of_order_is_decided_in_this_method": false, "net_moment_μB_per_formula_unit": 0.0, "formation_energy_with_spin_orbit_eV_per_atom": -1.252, "band_gap_with_spin_orbit_eV": 0.0, "states_at_fermi_level_with_spin_orbit_per_eV_per_atom": 0.14, "dimensions_of_bonding": 1, "is_polar": false, "nearest_neighbours_Å": {"Zr–Br": 2.7, "Zr–I": 2.91}, "neighbours": {"Zr": "2 Br at 2.70 Å, 4 I at 2.91 Å and 2 Zr at 3.21 Å [ZrBr₂I₄ octahedron]", "I": "2 Zr at 2.91 Å (67° apart)", "Br": "2 Zr at 2.70 Å (73° apart)"}, "lowest_mixture_of_other_formulas": [{"formula": "ZrI3", "space_group": "Pmmn", "share_of_atoms": 0.667, "formation_energy_eV_per_atom": -1.113, "structure_is_from": "the Materials Project"}, {"formula": "ZrBr3", "space_group": "Pmmn", "share_of_atoms": 0.333, "formation_energy_eV_per_atom": -1.587}], "energy_above_that_mixture_meV_per_atom": 6}, "structure": {"cell": {"a": 12.912, "b": 6.929, "c": 6.42}, "sites": [["Zr", "4a", 0, 0, 0], ["I", "8g", 0.1609, 0.1817, 0.25], ["Br", "4c", 0, 0.6869, 0.25]], "relaxed_in": "r²SCAN+rVV10", "before_relaxation": {"source": "a calculated one from the Open Quantum Materials Database", "space_group": "Cmcm", "cell": {"a": 13.286, "b": 7.308, "c": 6.461}, "sites": [["Zr", "4a", 0, 0, 0], ["I", "8g", 0.1579, 0.1708, 0.25], ["Br", "4c", 0, 0.701, 0.25]]}}, "notes_on_the_results": {"notes": ["The states at the Fermi level are averaged over about 0.1 eV. Its bands overlap so little that this average may be what gives it most of them, so they and the Sommerfeld coefficient are only rough.", "Through its 4 I and 2 Br, Zr shares faces with 2 Zr.", "The strongest bonds, judged by their lengths, form chains, and the shortest contact between those is I–I at 4.06 Å.", "The formation energy is relative to ω-Zr (lower in r²SCAN+rVV10 than its usual form), solid I₂ and solid Br₂.", "An estimate puts this formula's other structure higher. It rests on a stored DFT result in our DFT code's r²SCAN, shifted by a fit to the scale of our DFT code's r²SCAN+rVV10. Only the shift depends on a structure that a learned potential relaxed.", "The magnetic order is undecided, since the lowest states are too close to rank with confidence.", "It has no gap, as the valence and conduction bands overlap, by at least 0.05 eV.", "With spin–orbit coupling any gap is at most 0.02 eV."]}, "run_times": {"relaxation_and_ground_state": ["The learned potential PET-MAD, first guess at the structure, which DFT may not use (8 atoms): 14 s on 4 vCPUs (Intel Xeon).", "Our DFT code, r²SCAN+rVV10 single point, 7 runs (8 atoms): from 6 s (72 k-points, light settings) to 19 s (36 k-points, spin-polarised) on 4 vCPUs, summing to 89 s.", "Our DFT code, r²SCAN+rVV10 single point, 8 runs (spin-polarised, light settings): from 6 s (16 atoms, 36 k-points) to 11 s (16 atoms, 72 k-points) on 16 vCPUs, summing to 67 s.", "Our DFT code, r²SCAN+rVV10 relaxation, 4 runs (spin-polarised): from 24 s (8 atoms, 336 k-points, 5 steps) to 41 s (8 atoms, 128 k-points, 7 steps) on 16 vCPUs, summing to 2.1 min.", "Our DFT code, r²SCAN+rVV10 single point with band energies, 2 runs (16 atoms, 168 k-points, spin-polarised): 44 s (bands at 107 k-points) and 58 s (bands at 15 k-points) on 16 vCPUs.", "Our DFT code, r²SCAN+rVV10 single point with density of states (16 atoms, 54 k-points, 432-point k-mesh for the density of states, spin-polarised): 39 s on 16 vCPUs (AMD EPYC).", "Our DFT code, r²SCAN+rVV10+SOC single point with density of states (16 atoms, 54 k-points, 432-point k-mesh for the density of states): 14 min on 16 vCPUs (AMD EPYC).", "Our DFT code, r²SCAN+rVV10+SOC single point with band energies (16 atoms, 54 k-points, bands at 11 k-points): 47 s on 16 vCPUs (AMD EPYC).", "Together these used 5.5 vCPU-hours."]}}